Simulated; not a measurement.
{"film": "RhSi", "face": "MnP-type RhSi(011)", "precursor": "RhCp(CO)2", "co_reactants": ["SiH3Cl"], "abbreviations": {"CpH": "cyclopentadiene, C5H6", "Cp": "cyclopentadienyl, C5H5"}, "about": "A calculated cycle of thermal atomic layer deposition (ALD), in growth on one face of the film itself, so it says nothing of nucleation on another material. Its values are calculated, and use a measurement only where they say so. The precursor and the process may never have been tried, and volatility wasn't calculated. * marks an adsorbed species, (g) a gas and (s) a solid. Formulas show which atoms are joined, and no multiple bonds.", "caveat": "In rev-vdW-DF2's tests of this slab with Cl, CO and an adatom, a finer k-mesh than the energies' moved an energy of adsorption by up to 0.02 eV (1.2%), and more held layers by 0.05 eV (3.8%), where the percentages are of those energies' mean size. The film is taken to be this form of the crystal, though it may grow in another, or be amorphous.", "series": ["Thermal ALD on MnP-type RhSi(011) with SiH3Cl, in which the metal's precursor changes", "Thermal ALD on MnP-type RhSi(011) from RhCp(CO)2, in which the co-reactant changes", "Thermal ALD from RhCp(CO)2 and SiH3Cl, in which the film or its face changes"], "conditions": "RhCp(CO)2 at 10 Pa for 2 s, then SiH3Cl at 100 Pa for 10 s, each followed by 5 s in vacuum.", "method": {"slab": "The slab was cut from the crystal at rev-vdW-DF2's lattice (a = 5.570, b = 3.107, c = 6.393 Å), and is 7.0 Å thick, with its lowest 50% of atoms held and Si outermost. In rev-vdW-DF2 it had the lowest surface energy of 38 endings of 9 low-index faces that aren't polar, each in its smallest cell, at chemical potentials midway between those of the film's equilibria with its two neighbouring solids.", "dft": "Plane-wave PAW DFT in our DFT code. Each adsorbed fragment and each step was calculated alone on a slab about 11 to 14 Å wide. Learned potentials proposed poses and paths, and rev-vdW-DF2 gave the structures and the adsorbates' harmonic vibrations. r²SCAN+rVV10, optB88-vdW and RPBE are single points on those. optB88-vdW is close kin to rev-vdW-DF2, so their agreement shows little. RPBE has no dispersion, and can leave a molecule unbound on those structures, which acts as a false barrier to its landing, so its kinetics means little for bulky precursors.", "network": "The steps were listed by rule: the loss of each ligand, the scissions of small fragments, chosen transfers of H and of ligands, and the ways to volatile products. A step outside that list may be faster. A metal complex or silane that any of our cycles doses is taken only in the pose in which it lands, even where a step makes it on the face. Some have a form that is lower by 0.2 to about 2 eV, so such a step can be far too slow. A larger ligand breaks down only by the one or two routes that a rough search with the learned potential PET-MAD found easiest, and takes H in one order. That choice matters: for one Ru precursor, adding other cycles' carbon fragments cut the growth 7 to 600 times, and the precursor's own deposition thousands of times.", "rates": "Harmonic transition-state theory, on the adsorbates' own modes less a saddle's lowest, with those under 50 cm⁻¹ raised to that, and ideal gases with their full entropy. There's no tunnelling, and equivalent paths count once. Diffusion and a molecule's landing in its adsorbed state are assumed to have no barrier. An atom joins or leaves a solid, with no barrier, as a bare adatom. On a flat face a lone one usually lies well above the solid, so the last ligand may leave more easily at a real step or island. A metal atom can also do so with one of the face's O, as at a kink, and in a further run with one halogen. Either can give etching, which may or may not be real. Where DFT's layers of a compound film's own elements, or of Al or Zn, gather into islands, atoms also pass straight between those and the solids, which can speed etching as well as growth, though a step's values are a lone adatom's. Other atoms first have to leave theirs.", "simulation": "Our own mean-field rate equations, with 15 sites a nm² and nothing fitted to measurements, ran from the clean face for up to 100 cycles. Residues can go on building up for thousands, so even a growth that isn't marked as still changing may later fall, or stop. By-products never return, one with a metal, Si or B but no C or H leaves no faster than its vapour pressure in that functional allows (where it isn't also a reactant, and the calculated solids and 100 Pa of O2 can make it up; RPBE's is often many powers of ten above the others', and can give false etching), and the face keeps its structure. In a cycle, residues stay on top and block the face, and a solid that their chemical potentials favour is only noted. The precursor was also run by itself, on the steps that all its cycles on this face share, and once more with its metal's carbides, nitrides, oxides and phosphides free to grow and one atomic layer of the film within reach. Any carbon of its own can also become graphite, with no barrier, in a third such run, and in no other. In those three its own O, and its N except on a nitride, are crowded as its other fragments are. No other solid has a surface of its own, so the model can miss the growth of an oxide that ends a real window. The cycles ended sooner only where they repeated exactly, or were very slow to integrate. Any others are marked as still changing if their deposit varied by over 5% plus 0.005 atoms a nm² in the last 30, unless they swing. A swing's mean can depend on the time steps. The metal and each calculated compound of the film's two elements can grow, with no barrier to nucleation or to mixing, though a bare metal atom reaches a compound only through its pure solid, and one atomic layer of the earlier film can react in each cycle, or in the whole of a reactant's run by itself. Many windows rest on that depth. Si or B that nothing takes up stays adsorbed, so its dose limits itself by assumption. Bare foreign adatoms that are under 1e-20 a site name no solid, unless the face also holds islands of them, or bare carbon chains. A gas whose solids weren't calculated is assumed to have another halide's vapour pressure: RhCl3 takes RhI3's. In rev-vdW-DF2 at 300 °C, 37 pairs of one metal's like chlorides, bromides and iodides, of which at least one was under 100 Pa, differed by a mean 0.8 powers of ten (6% of the free energy of vaporisation), and Mo's and Rh's fluorides by up to 4.", "crowding": "A fragment's binding weakens as in DFT's layers of it, or of one with the same two or more atoms other than H, and steeply beyond the densest, which a small cell can make too sharp for a large ligand. Any other, and NH3, is raised by the layer's spreading pressure times its van der Waals footprint, and if it's volatile by at most its binding. Any attraction in DFT's layers is left out, unless single atoms gather into islands. A gas with a calculated vapour pressure counts as volatile above 1e-4 Pa, a sharp switch that can itself start or stop the growth. Only this cycle's own layers lend their curves, so another cycle on this face may crowd the same fragment differently. A molecule that may lie on top of the layer takes almost no room, so one that evaporates slowly can pile up past a layer. A metal complex's saddle is raised as its reactants are, and any other by the mean of its two sides. There are no hydrogen bonds between unlike species, so NH3 and H2O are hindered too much. In 5678 of our rev-vdW-DF2 calculations of a fragment or a saddle in a layer of another, made after this rule was chosen, the mean rise was 0.52 eV, and 0.80 eV by this rule, whose mean error was 0.50 eV (77% of the rises' mean size). 40% of those layers were of O, CO, Cl or F, and 75% on pure metals. A full layer can jam, since a step's products need their whole size in it, which can give a false lack of growth. Growth can be very sensitive to those sizes: making one residue 7% smaller cut one cycle's a hundredfold, and giving fragments that differ only in H their own sizes, in place of one, moved some onsets by over 200 K, in several functionals alike. The model also assumes that H crowds only H, that bare metal atoms crowd only each other, that a co-reactant's own O, N, halogen, Si, B, Al or Zn species crowd only each other (but for O beside a halide or oxide precursor), and that all the rest crowd each other. In DFT's layers those groups do crowd each other. The assumption stands in for a real layer's defects and for reactions on top of it, so the groups' amounts can add up to more than a real face holds. One further run has a single group. Where a layer was calculated in two cells, and its lone fragment binds more strongly in the wider one than in the narrower, that gain is left out, as is any smaller repulsion."}, "checks_against_measurements": ["This model missed our pass mark against published processes (70% of each outcome right, and temperatures within 50 K, better than guessing their median and 75% in order). So did an earlier version, whose cases guided its changes. It ran at its own doses, on flat faces, and is fitted to no case, but wasn't built blind to any. Growth counted, self-limited or not, at any temperature that the paper tried, unless one foreign solid stayed favoured. The figures are rev-vdW-DF2's. Its new cases are too few for a pass. Of 6 processes that grew the metal, it grew it in 3, but all of those are just old cases with one more dose. In 6 that grew an oxide or a nitride, it grew no metal, but nothing else either. For 7 precursors, its temperatures of decomposition were a mean 219 K from the published ones (42% of the absolute temperature; +162 K with its sign), or 120 K (23%; +40 K) if their carbon can become graphite, against 85 K for guessing their median. Many of the published ones are only upper bounds, and one is disputed. On the old cases, which are no test of the changes, it grew the metal in 19 of the 24 that did (RPBE in 4, and rev-vdW-DF2 in 2 if every adsorbate crowds every other), and wrongly in 3 of the 11 that didn't. It was off by 78 K (16%; +58 K) in 18 lowest reported temperatures of growth, against 47 K for guessing, and by 267 K (50%; +255 K) in 8 of decomposition, or 126 K (24%; +37 K) with graphite, against 86 K. Temperatures outside 50 to 650 °C count as those ends, and without graphite 9 of the 15 precursors didn't decompose below 650 °C. Most of the processes that grew the metal burn the ligands of Ru, Rh or Ir, and none confirms the model's growth from a chloride, or of a silicide or an aluminide.", "Against the tabulated enthalpies of 26 whole reactions of 12 precursors (halides, carbonyls and RuO₄), for each molecule of precursor, the mean absolute error was 1.57 eV (47% of the mean size) in rev-vdW-DF2, 1.59 (47%) in r²SCAN+rVV10, 1.94 (57%) in optB88-vdW and 1.76 (52%) in RPBE. Every one was too far uphill in every method, so the methods' spread doesn't show this error. VASP repeated three of them in all but RPBE, and was a further 0.05 to 0.36 eV uphill (2% to 13% of the error). In rev-vdW-DF2, 93 differences between them of over 0.3 eV (5.1 on average) were 15% off, and 95% had the right sign. So rev-vdW-DF2 missed our pass mark (0.5 eV and 15%). For 3 that burn two precursors' ligands, the mean absolute error was 5.53 eV (8.9% of the mean size) in rev-vdW-DF2, 4.46 (7.1%) in r²SCAN+rVV10, 5.67 (9.1%) in optB88-vdW and 4.88 (7.8%) in RPBE. So rev-vdW-DF2 missed our pass mark (the same).", "Against 15 barriers of small molecules on Ru, Rh, Ir and NiAl, derived from measurements (three are those of functionals that match molecular beams, one of them RPBE), the mean absolute error was 0.41 eV (46% of the mean size) in rev-vdW-DF2, 0.50 (55%) in r²SCAN+rVV10, 0.35 (39%) in optB88-vdW and 0.16 (18%) in RPBE. On average rev-vdW-DF2 put the 7 from the gas 0.56 eV (77%) too low, the 5 splittings on the surface 0.29 eV (31%) too low and the 3 recombinations 0.28 eV (22%) too high. In rev-vdW-DF2, 29 differences between them of over 0.2 eV (0.87 on average) were 58% off, and 86% had the right sign. So rev-vdW-DF2 missed our pass mark (0.2 eV and 25%, with differences under 50% off and 85% right in sign). RPBE met it. Trends between faces are barely tested. No measured case had a halogen, a precursor or a large ligand, or was on Mo or a silicide.", "Against 9 binding energies of H, O and small molecules on Ru, Rh and Ir, derived from measurements, the mean absolute error was 0.33 eV (29% of the mean size) in rev-vdW-DF2, 0.49 (43%) in r²SCAN+rVV10, 0.33 (29%) in optB88-vdW and 0.29 (25%) in RPBE. In rev-vdW-DF2, all of them were too strong. RPBE's error is mostly that of NH₃ and two alkanes, which it binds too weakly or not at all. In rev-vdW-DF2, 7 differences between them of over 0.2 eV (0.61 on average) were 25% off, and 100% had the right sign. So rev-vdW-DF2 missed our pass mark (0.2 eV and 25%, with differences under 50% off and 85% right in sign). Trends between faces are barely tested. No measured case had a halogen, a precursor or a large ligand, or was on Mo or a compound."], "this_network": {"fragments": 83, "steps": {"with a saddle": 115, "with no saddle on their lowest proposed path": 2, "with an estimated top": 5, "dropped, since a fragment of theirs falls apart by itself": 1}, "layers": 18}, "how_steps_are_given": "Each functional's list is the reaction energy and the barrier (electronic, in eV), and log10 of the rate constant per second at 200, 300 and 400 °C. All are for the bare face, and count from reactants that lie apart, so crowding changes them. A rate is the constant times each reactant's coverage, and a landing's is for one site at its dose's pressure. The bonds and the prefactor are rev-vdW-DF2's, and the prefactor goes with the electronic barrier at 300 °C. The lists of fastest steps rank only scissions, chosen transfers and desorption, and not additions or most other reverse steps, which may be faster.", "cycle": {"simulation": "rev-vdW-DF2's at 400 °C", "outcome": "self-limited growth", "its last cycle's balance for each Rh atom, to two figures, without traces but with side reactions, which an endless supply of gas can make huge": "RhCp(CO)2(g) + 2.7 SiH3Cl(g) → 0.33 Rh3Si4(s) + CpH(g) + 1.3 SiCl2(g) + 2 CO(g) + 3.5 H2(g)", "route": "One closed route along that cycle's net flows, for one unit of Rh3Si4. Others run beside it, so its net reaction needn't be the balance.", "net": {"reaction": "3 RhCp(CO)2(g) + 8 SiH3Cl(g) → Rh3Si4(s) + 3 CpH(g) + 4 SiCl2(g) + 6 CO(g) + 21/2 H2(g)", "electronic energy, and free energy at 200, 300 and 400 °C with each gas at 1 bar, in eV": {"rev-vdW-DF2": [3.65, -4.49, -6.03, -7.57], "r²SCAN+rVV10": [5.16, -2.97, -4.51, -6.06], "optB88-vdW": [4.06, -4.08, -5.62, -7.17], "RPBE": [4.35, -3.79, -5.33, -6.88]}, "agreement": "The functionals agree on the sign at 300 °C, where they differ by up to 1.52 eV, or 28% of its mean size.", "by_other_methods": {"about": "Enthalpy at 298 K, partly from measurement. The gases and the solid's free atoms are in each method, in Gaussians, with rev-vdW-DF2's vibrations. The atoms condense by their elements' measured enthalpies of sublimation (CRC Handbook, 2000), and a compound forms from its elements in rev-vdW-DF2. It has no spin–orbit coupling, whose lowering of a heavy atom would put deposition further downhill. No rate or simulation uses it. Against the tabulated enthalpies of 12 reductions of gaseous halides and oxides by H₂, the mean absolute error was 0.46 eV (20% of the mean size) in ωB97M-V, 0.55 (23%) in ωB97M(2) and 0.35 (15%) in CCSD(T). So ωB97M-V missed our pass mark (0.5 eV and 15%). On the 26 reactions by which the slabs' methods were checked, the mean absolute error was 0.72 eV (21% of the mean size) in ωB97M-V, 0.85 (25%) in ωB97M(2) and 0.32 (9.4%) in CCSD(T). On the 3 that burn ligands, the mean absolute error was 1.68 eV (2.7% of the mean size) in ωB97M-V, 1.68 (2.7%) in ωB97M(2) and 0.32 (2.1%) in CCSD(T) (on the 1 that gave a value). No scored case had Rh or Ir.", "enthalpy_at_25_°C_eV": {"CCSD(T)": 2.07, "ωB97M-V": 0.83, "ωB97M(2)": 3.29}}}, "doses": [{"dose": "RhCp(CO)2", "sum": "3 RhCp(CO)2(g) + 3 Si* → 3 RhSi(s) + 3/2 CpH(g) + 3/2 cyclo[CCHCHCHCH]* + 6 CO(g)", "steps": [{"step": "RhCp(CO)2(g) → RhCp(CO)2*", "times": "3", "rev-vdW-DF2": [-1.97, 0.0, 3.7, 3.7, 3.7], "r²SCAN+rVV10": [-2.22, 0.0, 3.7, 3.7, 3.7], "optB88-vdW": [-2.02, 0.0, 3.7, 3.7, 3.7], "RPBE": [-0.45, 0.0, 2.6, 2.0, 1.5]}, {"step": "RhCp(CO)2* → RhCp(CO)* + CO*", "times": "3", "rev-vdW-DF2": [-0.68, 0.45, 8.7, 9.5, 10.1], "r²SCAN+rVV10": [-0.69, 0.48, 8.4, 9.3, 9.9], "optB88-vdW": [-0.59, 0.43, 9.0, 9.7, 10.2], "RPBE": [-0.66, 0.48, 8.4, 9.2, 9.8], "bonds_at_the_saddle": "Rh–C 2.80 Å", "log10_prefactor": 13.5}, {"step": "RhCp(CO)* → Rh(Cp)* + CO*", "times": "3", "rev-vdW-DF2": [-0.11, 0.05, 12.2, 12.3, 12.3], "r²SCAN+rVV10": [-0.08, 0.04, 12.3, 12.3, 12.4], "optB88-vdW": [-0.12, 0.03, 12.4, 12.4, 12.5], "RPBE": [-0.27, 0.0, 12.8, 12.7, 12.7], "bonds_at_the_saddle": "Rh–C 2.44 Å", "log10_prefactor": 12.7}, {"step": "Rh(Cp)* → Rh(cyclo[CCHCHCHCH])* + H*", "times": "3", "rev-vdW-DF2": [0.37, 1.66, -4.0, -1.1, 0.9], "r²SCAN+rVV10": [0.38, 1.82, -5.6, -2.5, -0.3], "optB88-vdW": [0.35, 1.7, -4.4, -1.5, 0.6], "RPBE": [0.83, 2.05, -8.1, -4.5, -2.0], "bonds_at_the_saddle": "C–H 1.75 Å", "log10_prefactor": 13.5}, {"step": "Rh(cyclo[CCHCHCHCH])* → Rh* + cyclo[CCHCHCHCH]*", "times": "3", "rev-vdW-DF2": [1.17, 1.65, -3.7, -0.7, 1.4], "r²SCAN+rVV10": [1.27, 1.78, -5.1, -1.9, 0.4], "optB88-vdW": [1.08, 1.58, -3.0, -0.2, 1.9], "RPBE": [1.17, 1.59, -3.1, -0.2, 1.8], "bonds_at_the_saddle": "Rh–C 2.51 Å", "log10_prefactor": 13.8}, {"step": "cyclo[CCHCHCHCH]* + H* → (Cp)*", "times": "3/2", "rev-vdW-DF2": [-0.29, 0.89, 4.0, 5.6, 6.7], "r²SCAN+rVV10": [-0.2, 1.11, 1.7, 3.7, 5.1], "optB88-vdW": [-0.28, 0.99, 3.0, 4.8, 6.0], "RPBE": [-0.39, 1.0, 2.9, 4.7, 5.9], "bonds_at_the_saddle": "C–H 1.78 Å", "log10_prefactor": 13.5}, {"step": "(Cp)* + H* → CpH*", "times": "3/2", "rev-vdW-DF2": [-0.48, 0.59, 6.4, 7.4, 8.1], "r²SCAN+rVV10": [-0.51, 0.64, 6.0, 7.0, 7.8], "optB88-vdW": [-0.42, 0.74, 4.9, 6.1, 7.0], "RPBE": [-0.36, 0.81, 4.1, 5.5, 6.4], "bonds_at_the_saddle": "C–H 1.64 Å", "log10_prefactor": 12.6}, {"step": "CpH* → CpH(g)", "times": "3/2", "rev-vdW-DF2": [1.77, 1.77, 0.4, 3.5, 5.7], "r²SCAN+rVV10": [2.01, 2.01, -2.1, 1.4, 3.9], "optB88-vdW": [1.75, 1.75, 0.6, 3.7, 5.8], "RPBE": [0.64, 0.64, 12.4, 13.1, 13.1], "log10_prefactor": 19.1}, {"step": "CO* → CO(g)", "times": "6", "rev-vdW-DF2": [1.28, 1.28, 3.1, 5.3, 6.8], "r²SCAN+rVV10": [1.32, 1.32, 2.7, 5.0, 6.5], "optB88-vdW": [1.23, 1.23, 3.6, 5.7, 7.2], "RPBE": [0.81, 0.81, 8.1, 9.4, 10.4], "log10_prefactor": 16.6}, {"step": "Rh* → Rh(s)", "times": "3", "reaction_energy_eV": {"rev-vdW-DF2": -0.7, "r²SCAN+rVV10": -0.77, "optB88-vdW": -0.65, "RPBE": -0.54}}, {"step": "3/4 Rh(s) + Si* → 1/4 Rh3Si4(s)", "times": "4", "reaction_energy_eV": {"rev-vdW-DF2": -0.84, "r²SCAN+rVV10": -1.01, "optB88-vdW": -0.78, "RPBE": -0.84}}, {"step": "Rh3Si4(s) → 3 RhSi(s) + Si*", "reaction_energy_eV": {"rev-vdW-DF2": -0.31, "r²SCAN+rVV10": -0.2, "optB88-vdW": -0.33, "RPBE": -0.3}}]}, {"dose": "SiH3Cl", "sum": "3 RhSi(s) + 3/2 cyclo[CCHCHCHCH]* + 8 SiH3Cl(g) → Rh3Si4(s) + 3/2 CpH(g) + 4 SiCl2(g) + 21/2 H2(g) + 3 Si*", "steps": [{"step": "SiH3Cl(g) → SiH3Cl*", "times": "8", "rev-vdW-DF2": [-0.61, 0.0, 5.0, 5.0, 4.9], "r²SCAN+rVV10": [-0.69, 0.0, 5.0, 5.0, 4.9], "optB88-vdW": [-0.55, 0.0, 5.0, 5.0, 4.9], "RPBE": [0.08, 0.08, 0.8, 1.1, 1.4]}, {"step": "SiH3Cl* → SiH2Cl* + H*", "times": "8", "rev-vdW-DF2": [-1.09, 0.18, 10.7, 11.1, 11.3], "r²SCAN+rVV10": [-1.2, 0.2, 10.5, 10.9, 11.1], "optB88-vdW": [-1.06, 0.13, 11.2, 11.5, 11.6], "RPBE": [-0.97, 0.17, 10.8, 11.1, 11.4], "bonds_at_the_saddle": "Si–H 1.59 Å", "log10_prefactor": 12.6}, {"step": "SiH2Cl* → SiHCl* + H*", "times": "8", "rev-vdW-DF2": [-0.07, 0.4, 9.8, 10.4, 10.9], "r²SCAN+rVV10": [-0.1, 0.44, 9.3, 10.0, 10.6], "optB88-vdW": [-0.13, 0.41, 9.6, 10.3, 10.8], "RPBE": [-0.14, 0.37, 10.1, 10.7, 11.2], "bonds_at_the_saddle": "Si–H 2.38 Å", "log10_prefactor": 13.9}, {"step": "SiHCl* → SiCl* + H*", "times": "8", "rev-vdW-DF2": [0.07, 8.4, 9.2, 9.8], "r²SCAN+rVV10": [0.09, 0.53, 8.0, 8.9, 9.5], "optB88-vdW": [0.06, 0.57, 7.6, 8.6, 9.3], "RPBE": [-0.14, 0.35, 9.9, 10.5, 10.9], "bonds_at_the_saddle": "Si–H 1.99 Å", "log10_prefactor": 13.5}, {"step": "cyclo[CCHCHCHCH]* + H* → (Cp)*", "times": "3/2", "values": "as above"}, {"step": "(Cp)* + H* → CpH*", "times": "3/2", "values": "as above"}, {"step": "CpH* → CpH(g)", "times": "3/2", "values": "as above"}, {"step": "SiCl* → Cl* + Si*", "times": "4", "rev-vdW-DF2": [0.39, 8.2, 8.9, 9.4], "r²SCAN+rVV10": [-0.35, 0.46, 7.4, 8.3, 8.9], "optB88-vdW": [-0.38, 0.4, 8.0, 8.7, 9.3], "RPBE": [-0.28, 7.1, 8.0, 8.6], "bonds_at_the_saddle": "Si–Cl 2.31 Å", "log10_prefactor": 12.3}, {"step": "SiCl* + Cl* → SiCl2*", "times": "4", "rev-vdW-DF2": [0.04, 0.33, 9.0, 9.6, 10.0], "r²SCAN+rVV10": [0.01, 0.33, 9.0, 9.6, 10.0], "optB88-vdW": [0.05, 0.35, 8.8, 9.4, 9.9], "RPBE": [0.3, 0.52, 6.9, 7.9, 8.6], "bonds_at_the_saddle": "Si–Cl 3.46 Å", "log10_prefactor": 12.5}, {"step": "SiCl2* → SiCl2(g)", "times": "4", "rev-vdW-DF2": [2.71, 2.71, -10.9, -6.1, -2.8], "r²SCAN+rVV10": [3.11, 3.11, -15.2, -9.6, -5.7], "optB88-vdW": [2.66, 2.66, -10.4, -5.7, -2.4], "RPBE": [1.89, 1.89, -2.3, 1.0, 3.3], "log10_prefactor": 17.7}, {"step": "3 RhSi(s) + Si* → Rh3Si4(s)", "reaction_energy_eV": {"rev-vdW-DF2": 0.31, "r²SCAN+rVV10": 0.2, "optB88-vdW": 0.33, "RPBE": 0.3}}, {"step": "2 H* → H2*", "times": "21/2", "note": "Its top is the highest of several saddles.", "rev-vdW-DF2": [0.52, 0.73, 6.4, 7.7, 8.5], "r²SCAN+rVV10": [0.69, 0.84, 5.3, 6.7, 7.7], "optB88-vdW": [0.55, 0.88, 4.9, 6.4, 7.5], "RPBE": [0.46, 0.84, 5.3, 6.7, 7.7], "bonds_at_the_saddle": "H–H 1.30 Å", "log10_prefactor": 14.1}, {"step": "H2* → H2(g)", "times": "21/2", "rev-vdW-DF2": [0.05, 0.05, 11.7, 11.7, 11.6], "r²SCAN+rVV10": [0.05, 0.05, 11.7, 11.7, 11.6], "optB88-vdW": [0.07, 0.07, 11.6, 11.5, 11.5], "RPBE": [-0.01, 0.0, 12.4, 12.3, 12.1], "log10_prefactor": 12.2}]}]}, "competing_reactions": {"fastest_steps_of_each_reactant_and_ligand": {"RhCp(CO)2*": [{"step": "RhCp(CO)2* → RhCp(CO)* + CO*", "values": "as above"}, {"step": "RhCp(CO)2* → Rh(CO)2* + (Cp)*", "rev-vdW-DF2": [-0.95, 8.8, 9.3, 9.7], "r²SCAN+rVV10": [-0.96, 0.35, 8.7, 9.3, 9.7], "optB88-vdW": [-0.94, 0.35, 8.7, 9.3, 9.7], "RPBE": [-0.89, 0.56, 6.4, 7.4, 8.1], "bonds_at_the_saddle": "Rh–C 2.15 Å", "log10_prefactor": 12.3}, {"step": "RhCp(CO)2* + H* → Rh(CO)2* + CpH*", "note": "Its top isn't a converged saddle, but is held where a learned potential's was.", "rev-vdW-DF2": [-1.43, 2.3, 4.1, 5.3], "r²SCAN+rVV10": [-1.47, 1.06, 1.6, 3.4, 4.8], "optB88-vdW": [-1.36, 1.13, 0.7, 2.8, 4.2], "RPBE": [-1.25, 1.33, -1.3, 1.1, 2.8], "log10_prefactor": 12.7}, {"step": "RhCp(CO)2* → RhCp(CO)2(g)", "rev-vdW-DF2": [1.97, 1.97, -2.0, 1.5, 3.9], "r²SCAN+rVV10": [2.22, 2.22, -4.7, -0.7, 2.1], "optB88-vdW": [2.02, 2.02, -2.5, 1.1, 3.6], "RPBE": [0.45, 0.45, 13.0, 13.1, 13.1], "log10_prefactor": 18.8}], "SiH3Cl*": [{"step": "SiH3Cl* → SiH3* + Cl*", "rev-vdW-DF2": [-1.13, 0.0, 12.2, 12.2, 12.2], "r²SCAN+rVV10": [-1.23, 0.01, 12.1, 12.1, 12.1], "optB88-vdW": [-1.12, 0.01, 12.1, 12.1, 12.1], "RPBE": [-1.08, 0.04, 11.8, 11.9, 11.9], "bonds_at_the_saddle": "Si–Cl 2.14 Å", "log10_prefactor": 12.2}, {"step": "SiH3Cl* → SiH2Cl* + H*", "values": "as above"}, {"step": "SiH3Cl* → SiH3Cl(g)", "rev-vdW-DF2": [0.61, 0.61, 9.8, 10.8, 11.5], "r²SCAN+rVV10": [0.69, 0.69, 8.9, 10.1, 10.9], "optB88-vdW": [0.55, 0.55, 10.4, 11.3, 11.9], "RPBE": [-0.08, 0.0, 13.0, 13.1, 13.1], "log10_prefactor": 16.2}], "(Cp)*": [{"step": "(Cp)* → cyclo[CCHCHCHCH]* + H*", "rev-vdW-DF2": [0.29, 1.19, 1.5, 3.4, 4.8], "r²SCAN+rVV10": [0.2, 1.31, 0.2, 2.4, 3.9], "optB88-vdW": [0.28, 1.27, 0.6, 2.8, 4.3], "RPBE": [0.39, 1.39, -0.6, 1.7, 3.4], "bonds_at_the_saddle": "C–H 1.78 Å", "log10_prefactor": 13.9}, {"step": "(Cp)* → CHCHCHCHCH*", "rev-vdW-DF2": [0.46, 1.84, -6.0, -2.7, -0.4], "r²SCAN+rVV10": [0.33, 1.9, -6.7, -3.3, -0.9], "optB88-vdW": [0.52, 1.81, -5.7, -2.5, -0.2], "RPBE": [0.79, 1.83, -5.9, -2.6, -0.4], "bonds_at_the_saddle": "C–C 2.73 Å", "log10_prefactor": 13.4}], "CO*": [{"step": "CO* → CO(g)", "values": "as above"}, {"step": "CO* → C* + O*", "rev-vdW-DF2": [1.58, 2.48, -13.8, -9.2, -6.0], "r²SCAN+rVV10": [1.52, 2.57, -14.7, -10.0, -6.7], "optB88-vdW": [1.5, 2.41, -13.0, -8.6, -5.5], "RPBE": [1.65, 2.48, -13.8, -9.2, -6.0], "bonds_at_the_saddle": "C–O 2.26 Å", "log10_prefactor": 12.6}]}, "the_precursor_alone": {"about": "One dose and purge of the precursor on the clean face at 400 °C, in rev-vdW-DF2's simulation.", "gases_given_off_less_taken_up_per_nm2": {"CO(g)": 14, "RhCp(CO)2(g)": -7.1, "CpH(g)": 2.8, "H2(g)": 0.78, "C2H2(g)": 0.0075}, "left_on_each_nm2": {"cyclo[CCHCHCHCH]*": 4.0}, "one_of_its_routes": "RhSi(s) + RhCp(CO)2(g) → Rh2Si(s) + 1/2 CpH(g) + 1/2 cyclo[CCHCHCHCH]* + 2 CO(g)", "steps": [{"step": "RhCp(CO)2(g) → RhCp(CO)2*", "values": "as above"}, {"step": "RhCp(CO)2* → RhCp(CO)* + CO*", "values": "as above"}, {"step": "RhCp(CO)* → Rh(Cp)* + CO*", "values": "as above"}, {"step": "Rh(Cp)* → Rh(cyclo[CCHCHCHCH])* + H*", "values": "as above"}, {"step": "Rh(cyclo[CCHCHCHCH])* → Rh* + cyclo[CCHCHCHCH]*", "values": "as above"}, {"step": "cyclo[CCHCHCHCH]* + H* → (Cp)*", "times": "1/2", "values": "as above"}, {"step": "(Cp)* + H* → CpH*", "times": "1/2", "values": "as above"}, {"step": "CpH* → CpH(g)", "times": "1/2", "values": "as above"}, {"step": "CO* → CO(g)", "times": "2", "values": "as above"}, {"step": "Rh* → Rh(s)", "values": "as above"}, {"step": "2 RhSi(s) → Rh2Si(s) + Si*", "times": "1/2", "reaction_energy_eV": {"rev-vdW-DF2": 0.71, "r²SCAN+rVV10": 0.86, "optB88-vdW": 0.68, "RPBE": 0.69}}, {"step": "3/4 Rh(s) + Si* → 1/4 Rh3Si4(s)", "times": "4/3", "values": "as above"}, {"step": "2/5 Rh3Si4(s) → 3/5 Rh2Si(s) + Si*", "times": "5/6", "reaction_energy_eV": {"rev-vdW-DF2": 0.3, "r²SCAN+rVV10": 0.43, "optB88-vdW": 0.28, "RPBE": 0.3}}]}, "by_thermodynamics": {"about": "Each reactant's most favourable overall reaction by itself or with the film, whatever its rate, among the calculated solids and this network's gases, by rev-vdW-DF2's free energy at 300 °C.", "RhCp(CO)2": {"reaction": "4 RhSi(s) + RhCp(CO)2(g) → Rh5Si3(s) + SiO2(s) + 23/4 C(s) + 5/4 CH4(g)", "electronic energy, and free energy at 200, 300 and 400 °C with each gas at 1 bar, in eV": {"rev-vdW-DF2": [-7.81, -7.38, -7.29, -7.2], "r²SCAN+rVV10": [-8.4, -7.97, -7.89, -7.79], "optB88-vdW": [-8.09, -7.65, -7.57, -7.48], "RPBE": [-5.85, -5.41, -5.33, -5.24]}, "agreement": "The functionals agree on the sign at 300 °C, where they differ by up to 2.56 eV, or 36% of its mean size."}, "SiH3Cl": {"reaction": "9/4 RhSi(s) + SiH3Cl(g) → 3/4 Rh3Si4(s) + 1/4 SiCl4(g) + 3/2 H2(g)", "electronic energy, and free energy at 200, 300 and 400 °C with each gas at 1 bar, in eV": {"rev-vdW-DF2": [-0.23, -0.56, -0.61, -0.68], "r²SCAN+rVV10": [-0.24, -0.56, -0.62, -0.68], "optB88-vdW": [-0.14, -0.47, -0.52, -0.59], "RPBE": [-0.05, -0.38, -0.44, -0.5]}, "agreement": "The functionals agree on the sign at 300 °C, where they differ by up to 0.18 eV, or 33% of its mean size."}}, "decomposition_in_the_gas": {"method": "Single points in Gaussian bases in our DFT code, on PBE0-D3(BJ) structures, for the single steps that a search with the learned potential OrbMol-v2 found likeliest. Saddles have transition-state theory's rates, and bonds that break without one a ceiling, from rejoining at every collision. The rates are for 10 Pa of the vapour in 100 Pa of N2, and are forward ones alone, so less is lost where the products rejoin. Surfaces, chains and routes of several steps aren't counted, and can be far faster. Against 5 measured rates of silanes' and aluminium alkyls' eliminations at high pressure, the rates were off by a mean factor of 18.1 in ωB97M-V, 19.8 in PBE0-D3(BJ) and 86.0 in r²SCAN-D4. As free-energy barriers, in ωB97M-V, 8 differences between them of over 0.2 eV (0.68 on average) were 29% off, and 100% had the right sign. So ωB97M-V missed our pass mark (tenfold, with differences under 50% off and 85% right in sign). No transition metal's rate was checked, nor the slowing at low pressure. These rates aren't in the simulation.", "RhCp(CO)2": {"fastest_at_400_°C": "RhCp(CO)2 → RhCp(CO) + CO", "log10 of a ceiling on the calculated channels' forward rate per second at 200, 300 and 400 °C": {"ωB97M-V": [-5.1, -1.1, 1.8], "PBE0-D3(BJ)": [-8.3, -3.7, -0.5], "r²SCAN-D4": [-9.8, -5.0, -1.6], "ωB97M(2)": [-7.9, -3.4, -0.2], "CCSD(T)": [-7.0, -2.6, 0.5]}}, "SiH3Cl": {"fastest_at_400_°C": "SiH3Cl → SiHCl + H2", "log10 of the calculated channels' forward rate per second at 200, 300 and 400 °C": {"ωB97M-V": [-16.1, -11.2, -7.7], "PBE0-D3(BJ)": [-14.9, -10.2, -6.9], "r²SCAN-D4": [-14.4, -9.8, -6.6], "ωB97M(2)": [-17.2, -12.1, -8.5], "CCSD(T)": [-16.5, -11.5, -8.0]}}}}, "simulated_growth": {"about": "Simulated every 25 °C. Growth is the metal's atoms a nm² in the last cycle, and counts from 0.15. It's unlimited, as in chemical vapour deposition, if it's over 30 or if a dose of the precursor by itself still deposits over a quarter as much after 200 to 1,900 s of it, on the shared steps, which lack any traps or routes that this cycle's add. That deposit may then still be changing, by tenfold or more. What one reactant deposits otherwise is named at about that share, and etching is a net loss of the metal. Such rates assume an endless supply of gas. Self-limited growth needn't be saturated, since the cycle may clear the residues that stop a reactant by itself. A window is where growth is self-limited, the metal's share of the deposit is within 9 at.% of the film's, the precursor doesn't go on depositing with its residues, and no foreign solid is named. One is named only if it's favoured at the end of every dose (in unlimited growth, of the precursor's), among the elements and the incomplete set of compounds, nearly all binary, that were calculated. The face also has to hold over one atom a nm² of each of its foreign elements, even if only in whole ligands, so a solid may be favoured within a window too. Of several, the one that gains most for each of its atoms is named, though another may be more stable. All four functionals put every checked deposition from a halide, a carbonyl or RuO4 too far uphill, by about half of its enthalpy's mean size, so a lack of growth, or etching, may be false even where they agree.", "doubt": "At 375 to 650 °C in rev-vdW-DF2; 575 to 650 °C in r²SCAN+rVV10; 375 to 650 °C in optB88-vdW; 525 to 650 °C in RPBE the deposit's ratio of Si to Rh is over an eighth off 1, so some or all of it is another silicide or the metal, though it counts as RhSi. The precursor's carbon has no sink in the model's main runs, so any that stays shuts the face, and limits the growth by assumption. A lack of deposition by the precursor alone, or a window's upper end, is therefore no sign that it's stable. In the other limit, if its carbon can also become graphite with no barrier, which may be too easy, the precursor alone first goes on depositing at 625 °C in rev-vdW-DF2. Only bare C atoms and chains become graphite, so any other fragments can jam the face, and delay that by over 100 K. In rev-vdW-DF2 at 400 °C more of the metal goes into Rh3Si4 than into RhSi. It counts as the film because the whole deposit is within 9 at.% of its composition. Whether rev-vdW-DF2 has a window rests on which adsorbates are assumed to crowd each other.", "rev-vdW-DF2": {"outcomes": {"50 to 225 °C": "no growth of RhSi", "250 to 300 °C": "self-limited growth, with solid SiC favoured", "325 to 350 °C": "self-limited growth, with solid C favoured", "375 to 650 °C": "self-limited growth"}, "°C": [100, 150, 200, 250, 300, 350, 400], "Rh in a cycle": [0, 0, 0, 0.17, 2.0, 4.7, 8.7], "Si in a cycle": [0, 0, 0, 0.22, 2.7, 6.3, 12], "Rh from the precursor alone, with no sink for its carbon": [0, 0.017, 0, 0.029, 0, 0, 0], "Rh from the precursor alone, if its residues can form solids, and its carbon graphite, with no barrier": [0, 0.017, 0, 0.029, 0, 0, 0], "C left in broken ligands by its first dose": [11, 8.8, 0.46, 0.74, 6.2, 16, 22], "at_225_°C_where_the_cycles_give_no_growth": {"left_on_each_nm2": {"Si*": 15, "Rh(Cp)*": 2.1, "Rh(cyclo[CCHCHCHCH])*": 1.1}, "most_limiting_step": "Rh(Cp)* → Rh(cyclo[CCHCHCHCH])* + H*, in the dose and purge of SiH3Cl. Its barrier on the bare face is 1.66 eV. Made ten times faster both ways, it raises the growth a few cycles later from 0.031 to 0.062, the most of 20 tried that pile up no residue. Over the last 20 of 200 more cycles the mean growth is 0.072 with that haste, and 0.031 without."}}, "r²SCAN+rVV10": {"outcomes": {"50 to 275 °C": "no growth of RhSi", "300 to 350 °C": "self-limited growth, with solid SiC favoured", "375 to 550 °C": "self-limited growth, with solid C favoured", "575 to 650 °C": "self-limited growth"}, "°C": [100, 150, 200, 250, 300, 350, 400], "Rh in a cycle": [0, 0, 0, 0.0056, 0.18, 1.5, 3.5], "Si in a cycle": [0, 0, 0, 0.0074, 0.24, 2.0, 4.7], "Rh from the precursor alone, with no sink for its carbon": [0, 0, 0, 0, 0.028, 0, 0], "Rh from the precursor alone, if its residues can form solids, and its carbon graphite, with no barrier": [0, 0, 0, 0, 0.028, 0, 0], "C left in broken ligands by its first dose": [4.9, 7.7, 6.3, 0.63, 0.64, 5.0, 16], "at_275_°C_where_the_cycles_give_no_growth": {"left_on_each_nm2": {"Si*": 15, "Rh(Cp)*": 2.5, "Rh(cyclo[CCHCHCHCH])*": 0.6, "cyclo[CCHCHCHCH]*": 0.14}, "most_limiting_step": "Rh(Cp)* → Rh(cyclo[CCHCHCHCH])* + H*, in the dose and purge of SiH3Cl. Its barrier on the bare face is 1.82 eV. Made ten times faster both ways, it raises the growth a few cycles later from 0.038 to 0.11, the most of 19 tried that pile up no residue. Over the last 20 of 200 more cycles the mean growth is 0.13 with that haste, and 0.038 without."}}, "optB88-vdW": {"outcomes": {"50 to 225 °C": "no growth of RhSi", "250 °C": "no growth of RhSi, with solid SiC favoured", "275 to 325 °C": "self-limited growth, with solid SiC favoured", "350 °C": "self-limited growth, with solid C favoured", "375 to 650 °C": "self-limited growth"}, "°C": [100, 150, 200, 250, 300, 350, 400], "Rh in a cycle": [0, 0, 0, 0.11, 1.6, 3.9, 8.2], "Si in a cycle": [0, 0, 0, 0.15, 2.1, 5.2, 11], "Rh from the precursor alone, with no sink for its carbon": [0, 0, 0, 0.027, 0, 0, 0], "Rh from the precursor alone, if its residues can form solids, and its carbon graphite, with no barrier": [0, 0, 0, 0.027, 0, 0, 0], "C left in broken ligands by its first dose": [8.2, 1.4, 1.0, 1.0, 4.1, 14, 22], "at_250_°C_where_the_cycles_give_no_growth": {"left_on_each_nm2": {"Si*": 15, "Rh(Cp)*": 2.9, "Rh(cyclo[CCHCHCHCH])*": 0.14}, "most_limiting_step": "Rh(Cp)* → Rh(cyclo[CCHCHCHCH])* + H*, in the dose and purge of SiH3Cl. Its barrier on the bare face is 1.70 eV. Made ten times faster both ways, it raises the growth a few cycles later from 0.11 to 0.63, the most of 19 tried that pile up no residue. Over the last 20 of 200 more cycles the mean growth is 0.63 with that haste, and 0.11 without."}}, "RPBE": {"outcomes": {"50 to 200 °C": "no growth of RhSi", "225 to 275 °C": "no growth of RhSi, with solid SiC favoured", "300 to 450 °C": "no growth of RhSi, with solid C favoured", "475 to 500 °C": "self-limited growth, with solid C favoured", "525 to 650 °C": "self-limited growth"}, "°C": [100, 150, 200, 250, 300, 350, 400], "Rh in a cycle": [0, 0, 0, 0, 0, 0.018, 0.027], "Si in a cycle": [0, 0.0095, 0, 0, 0, 0.024, 0.036], "Rh from the precursor alone, with no sink for its carbon": [0, 0, 0, 0, 0, 0.0065, 0.018], "Rh from the precursor alone, if its residues can form solids, and its carbon graphite, with no barrier": [0, 0, 0, 0, 0, 0.0065, 0.018], "still_changing_in_the_last_cycle": "175 and 400 °C", "C left in broken ligands by its first dose": [0, 0, 0.0094, 0.018, 0.024, 0.038, 0.16], "at_400_°C_where_the_cycles_give_no_growth": {"left_on_each_nm2": {"Si*": 14, "CHCHCH*": 1.8, "Rh(Cp)*": 0.1, "cyclo[CCHCHCHCH]*": 0.075}, "most_limiting_step": "None was found within a few cycles, but making (Cp)* + H* → CpH* ten times faster both ways helps later. Over the last 20 of 200 more cycles the mean growth is 0.041 with that haste, and 0.014 without. No other step was followed so long."}}, "rev-vdW-DF2, if every adsorbate crowds every other": {"50 to 650 °C": "no growth of RhSi"}, "rev-vdW-DF2, if a metal atom can join or leave the film with one halogen, as at a kink": {"50 to 225 °C": "no growth of RhSi", "250 to 300 °C": "self-limited growth, with solid SiC favoured", "325 to 350 °C": "self-limited growth, with solid C favoured", "375 to 650 °C": "self-limited growth"}}, "one_simulated_cycle": {"about": "Cycle 18 of rev-vdW-DF2's simulation at 400 °C, on each nm². Only the largest amounts are given.", "doses": [{"dose": "RhCp(CO)2", "gases_given_off_less_taken_up": {"CO(g)": 18, "RhCp(CO)2(g)": -8.7, "CpH(g)": 3.0, "H2(g)": 0.75, "C2H2(g)": 0.0066}, "left_after_its_purge": {"Si*": 6.5, "cyclo[CCHCHCHCH]*": 4.5, "cyclo[CH(Si)CHCHCHCH]*": 1.3}, "change_in_solids": {"RhSi(s)": 13, "Rh3Si4(s)": -1.3}}, {"dose": "SiH3Cl", "gases_given_off_less_taken_up": {"H2(g)": 30, "SiH3Cl(g)": -23, "SiCl2(g)": 12, "CpH(g)": 5.8, "HCl(g)": 0.029}, "left_after_its_purge": {"Si*": 15}, "change_in_solids": {"RhSi(s)": -13, "Rh3Si4(s)": 4.2}}]}, "simulated_window_up_to_400_°C": {"rev-vdW-DF2": "375 to 400 °C", "r²SCAN+rVV10": "none", "optB88-vdW": "375 to 400 °C", "RPBE": "none", "agreement": "The functionals disagree on whether there is one.", "rev-vdW-DF2, if every adsorbate crowds every other": "none", "rev-vdW-DF2, if a metal atom can join or leave the film with one halogen, as at a kink": "375 to 400 °C", "what the precursor's own deposition leaves of each window if its carbon can also become graphite with no barrier": {"rev-vdW-DF2": "375 to 400 °C", "optB88-vdW": "375 to 400 °C"}, "caveat": "Within rev-vdW-DF2's window, a long dose of the precursor by itself favours solid C. It might go on decomposing on that solid, which the model can't show, so a real window may end far lower.", "solids_within_a_cycle": "At 400 °C rev-vdW-DF2 favours solid C after RhCp(CO)2, by 1.39 eV an atom. The model keeps such atoms on top, for another dose to remove, so a real film may be less pure, or that solid.", "self-limited growth, without the window's other conditions": {"rev-vdW-DF2": "250 to 400 °C", "r²SCAN+rVV10": "300 to 400 °C", "optB88-vdW": "275 to 400 °C", "RPBE": "none"}}}